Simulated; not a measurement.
{"fragment": "SiO", "formula": "SiO", "face": "Ru(10-15)", "about": "Part of a network of reactions for the thermal atomic layer deposition of Ru on itself. The slab was cut from the crystal at rev-vdW-DF2's lattice (a = 2.711, c = 4.276 Å), and is 7.2 Å thick, with its lowest 50% of atoms held. It has narrow (0001) terraces, between steps of both close-packed sorts. In rev-vdW-DF2's tests of this slab with Cl, CO and an adatom, a finer k-mesh than the energies' moved an energy of adsorption by up to 0.01 eV (0.6%), a wider cell (where the site was the same) by 0.01 eV (0.6%), and more held layers by 0.13 eV (7.0%), where the percentages are of those energies' mean size.", "method": "Plane-wave PAW DFT. rev-vdW-DF2 made the structures and vibrations, from starts that learned potentials proposed, and r²SCAN+rVV10, optB88-vdW and RPBE are single points on those structures. optB88-vdW is close kin to rev-vdW-DF2, so their agreement shows little, and RPBE has no dispersion, so it binds large fragments too weakly. A star marks what is adsorbed. Each fragment is alone in its cell on a clean face, where a film that grows is crowded and rough. Energies are electronic, with no zero-point energy unless they say so. The slab is Ru80, with its lowest 40 atoms held, in a cell of 1.35 nm² by 22.5 Å, with a dipole correction. Its k-mesh is 2×2 shifted for structures and 3×3 for energies, which are extrapolated from a Gaussian smearing of 0.2 eV. Each energy had a search for lower electronic states. rev-vdW-DF2's also tested for a magnet, and the other methods have spin only where it found one. Free molecules and solids were relaxed in rev-vdW-DF2 too, in cells and meshes of their own, and each method has one cutoff for them and the slab. Atoms count as bonded within 1.22 times the sum of their covalent radii plus 0.1 Å, and hollows of different stacking aren't told apart. Wavenumbers are with the slab held still, so by the reduced mass the stretch of a bond to one of its atoms is too low, by up to about half where that atom is much the lighter.", "search": "The learned potential PET-MAD relaxed 40 starts, which were made by docking it at random sites. It then tried 16 changes to the lowest. Another learned potential relaxed 48 more starts. DFT relaxed 2 of the proposed structures.", "known_errors": ["Against 9 binding energies of H, O and small molecules on Ru, Rh and Ir, derived from measurements, the mean absolute error was 0.33 eV (29% of the mean size) in rev-vdW-DF2, 0.49 (43%) in r²SCAN+rVV10, 0.33 (29%) in optB88-vdW and 0.29 (25%) in RPBE. In rev-vdW-DF2, all of them were too strong. RPBE's error is mostly that of NH₃ and two alkanes, which it binds too weakly or not at all. In rev-vdW-DF2, 7 differences between them of over 0.2 eV (0.61 on average) were 25% off, and 100% had the right sign. So rev-vdW-DF2 missed our pass mark (0.2 eV and 25%, with differences under 50% off and 85% right in sign). Trends between faces are barely tested. No measured case had a halogen, a precursor or a large ligand, or was on Mo or a compound.", "No measured case had B, Si, P, a bare cluster or a C–C scission, and the error in an energy of formation grows with each atom.", "A random 75 early fragments were searched again, about three times as hard and from another seed. In rev-vdW-DF2 that found a state over 0.1 eV lower (3% of a mean formation energy) in 6 of them, by at most 0.8 eV. The larger ones among them had had about 50 to 65 starts on PET-MAD, where later ones have 112."], "adsorption_energy_eV": {"reaction": "SiO(g) → SiO*", "rev-vdW-DF2": -4.18, "r²SCAN+rVV10": -4.82, "optB88-vdW": -4.0, "RPBE": -3.49, "range": "1.33 eV, 32% of their mean size (0.82 eV without RPBE)", "signs": "agree"}, "formation_energy_eV": {"reaction": "H2O(g) + SiH4(g) → SiO* + 3 H2(g)", "rev-vdW-DF2": -2.87, "r²SCAN+rVV10": -3.06, "optB88-vdW": -2.78, "RPBE": -2.14, "range": "0.92 eV, 34% of their mean size (0.28 eV without RPBE)", "signs": "agree"}, "desorption": {"about": "Whole, by detailed balance with an ideal gas, assuming that every collision sticks with no barrier, on 15 sites a nm². It may react sooner. The adsorbate's atoms vibrate harmonically on a rigid slab, with imaginary modes and those under 50 cm⁻¹ raised to that, which understates the entropy of what is loosely bound.", "°C": [200, 300, 400], "rev-vdW-DF2_zero_point_change_on_adsorbing_eV": 0.05, "free_energy_of_adsorption_at_10_Pa_eV": {"rev-vdW-DF2": [-2.93, -2.68, -2.43], "r²SCAN+rVV10": [-3.57, -3.32, -3.07], "optB88-vdW": [-2.76, -2.51, -2.26], "RPBE": [-2.25, -2.0, -1.75]}, "log10_rate_constant_per_s": {"rev-vdW-DF2": [-27.2, -19.6, -14.2], "r²SCAN+rVV10": [-34.0, -25.2, -19.0], "optB88-vdW": [-25.3, -18.0, -12.9], "RPBE": [-19.9, -13.5, -9.1], "range": [14.1, 11.7, 9.9], "range_without_RPBE": [8.7, 7.2, 6.1]}}, "in_rev-vdW-DF2": {"bonded": "O to 2 Ru; Si to 5 Ru", "bonds_to_the_slab_Å": {"O1–Ru(s)": [2.19, 2.19], "Si2–Ru(s)": [2.38, 2.39, 2.39, 2.84, 2.84]}, "own_bonds_Å": {"O1–Si2": 1.67}, "bader_charge_e": -0.07, "bader_charges_e": {"O1": -1.31, "Si2": 1.24}, "work_function_eV": {"clean": 4.87, "with_it": 4.96}, "d_band_centre_of_the_bonded_atoms_when_clean_eV": -1.45, "largest_move_of_a_slab_atom_Å": 0.1, "wavenumbers_cm-1": "178 202 220 297 313 775", "poses_and_their_eV_above_it_on_the_structures_mesh": [["O to 2 Ru; Si to 5 Ru", 0.0], ["O to 1 Ru; Si to 5 Ru", 0.2]], "structure_Å": "O1 0.00 0.00 1.30; Si2 -1.40 -0.15 0.40; Ru(s) 0.90 1.44 -0.08; Ru(s) 1.19 -1.22 -0.08; Ru(s) -1.39 1.27 -1.52; Ru(s) -1.08 -1.54 -1.52; Ru(s) -3.51 -0.38 -0.66"}, "run_times": ["a search for a fragment's poses with the learned potential PET-MAD (82 atoms): 274 s on 16 vCPUs (Intel Xeon).", "relaxations with a learned potential, and not DFT (82 atoms): 7 s on one shared H100.", "rev-vdW-DF2 relaxation of a slab, 3 runs (80 to 82 atoms): 45 to 191 s each on 16 vCPUs (AMD EPYC, Intel Xeon).", "rev-vdW-DF2 single point on a slab, with a search for lower electronic states, 3 runs (80 to 82 atoms): 29 to 460 s each on 16 vCPUs (AMD EPYC).", "r²SCAN+rVV10 single point on a slab, with a search for lower electronic states, 2 runs (80 to 82 atoms): 156 to 323 s each on 16 vCPUs (AMD EPYC, Intel Xeon).", "optB88-vdW single point on a slab, with a search for lower electronic states, 2 runs (80 to 82 atoms): 54 to 60 s each on 16 vCPUs (AMD EPYC).", "RPBE single point on a slab, with a search for lower electronic states, 2 runs (80 to 82 atoms): 37 to 53 s each on 16 vCPUs (AMD EPYC, Intel Xeon).", "rev-vdW-DF2 force constants of an adsorbate by finite differences in the DFT code (82 atoms): 245 s on 16 vCPUs (AMD EPYC)."]}